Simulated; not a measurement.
{"formula": "Zr5Si3", "space_group": "P6_3/mcm", "property": "lattice thermal conductivity", "of": {"temperature_K": 600}, "method": {"name": "the phonons' Boltzmann equation with three-phonon, four-phonon and isotope scattering but none by electrons, and wave-like tunnelling between branches, on forces from r²SCAN", "program": "The DFT code, phono3py 4.13 and FourPhonon 1.3, with our own scripts for the force constants", "known_error": "In our test on six metals, against the lattice's part in published calculations that have the electrons' scattering, three came within 15% and three were about 2 to 4 times too high, and four carbides and nitrides that we checked for their high values were 4 to 9 times too high."}, "notes": ["The conductivity is a mean over directions, for the perfect lattice as it is at 0 K, whether or not that survives to this temperature.", "The force constants were fitted to the forces in 54 randomly displaced supercells, without the long-range forces of Born charges, which need a gap.", "In r²SCAN the crystal has no gap, or one of under 0.1 eV. Heat that electrons carry, which is most of a good metal's, is left out, and so is their scattering of phonons. In our test, InAs, InSb and black phosphorus, whose calculated gaps are under 0.1 eV, came within 13% of their measured conductivities. Cu, TiC and θ-TaN came within 15% of the lattice's part in published calculations that have that scattering, but W was 4 times as high. Al was about 2 to 3.5 times as high as published even without it. TiN, HfN, TaC and NbC, which were checked for their high values, were 4 to 9 times as high as published lattice parts.", "The strongest bonds set the cubic forces' share, which says little of a loosely held atom.", "The carriers' medians are weighted by the heat that each mode carries, and that of the free path needn't be the product of the other two. These medians follow whichever modes still carry the heat, so more scattering can raise them.", "Branches are counted from the lowest at each wavevector.", "The phonons' mesh has 441 wavevectors, and a listed mode's share of the heat is that of all its equivalent wavevectors together. The modes nearest Γ also stand for the longer waves that the mesh misses, so their shares, and those of the lowest frequencies, depend on the mesh.", "Tunnelling between branches is in the conductivity, and is left out of the shares of the heat and of the medians. Tunnelling isn't calculated again for any figure in grains, with one isotope or without four-phonon scattering.", "The grains' walls are taken to scatter every phonon.", "The heat capacity and the diffusivity too are the vibrations' alone.", "The supercells' electrons are smeared by 0.2 eV, which weakens any anomaly that comes from the Fermi surface.", "Wavevectors q are in the reciprocal axes of the conventional cell."], "caution": "Some of these results are doubtful; see the notes after them.", "values": {"conductivity_W_per_m_K": 6.7, "conductivity_by_axis_W_per_m_K": {"a": 5.7, "b": 5.7, "c": 8.7}, "isotopically_pure_conductivity_W_per_m_K": 7.0, "conductivity_in_100_nm_grains_W_per_m_K": 4.3, "lattice_thermal_diffusivity_mm2_per_s": 3.2, "isochoric_heat_capacity_MJ_per_m3_K": 2.09, "heat_carriers": {"median_free_path_nm": 48, "median_speed_km_per_s": 3.6, "median_lifetime_ps": 14, "percent_of_heat_capacity_that_carries_half_the_heat": 0.96}, "frequency_below_which_heat_is_carried_cm-1": {"50%": 75, "90%": 209}, "percent_of_heat_by_frequency_cm-1": {"0 to 50": 26, "50 to 75": 25, "75 to 100": 22, "100 to 125": 6, "125 to 150": 3, "150 to 175": 2, "175 to 200": 5, "200 to 225": 6, "over 225": 5}, "percent_of_heat_by_branch": {"1": 24, "2": 24, "3": 27, "4": 1, "5": 1, "6": 2, "7 to 48": 21}, "modes_that_carry_the_most_heat": [{"branch": 3, "at": "q = (1/7, 0, 1/9)", "equivalent_wavevectors": 12, "frequency_cm-1": 59, "speed_km_per_s": 5.9, "lifetime_ps": 20, "percent_of_heat": 6.0}, {"branch": 3, "at": "q = (1/7, 0, 0)", "equivalent_wavevectors": 6, "frequency_cm-1": 46, "speed_km_per_s": 6.5, "lifetime_ps": 24, "percent_of_heat": 5.0}, {"branch": 1, "at": "q = (1/7, 0, 0)", "equivalent_wavevectors": 6, "frequency_cm-1": 26, "speed_km_per_s": 3.7, "lifetime_ps": 74, "percent_of_heat": 5.0}, {"branch": 3, "at": "q = (1/7, 1/7, 1/9)", "equivalent_wavevectors": 12, "frequency_cm-1": 84, "speed_km_per_s": 5.3, "lifetime_ps": 19, "percent_of_heat": 3.8}, {"branch": 3, "at": "q = (1/7, 1/7, 0)", "equivalent_wavevectors": 6, "frequency_cm-1": 77, "speed_km_per_s": 5.8, "lifetime_ps": 23, "percent_of_heat": 2.8}, {"branch": 2, "at": "q = (1/7, 0, 1/9)", "equivalent_wavevectors": 12, "frequency_cm-1": 39, "speed_km_per_s": 4.0, "lifetime_ps": 20, "percent_of_heat": 2.8}, {"branch": 3, "at": "q = (0, 0, 1/9)", "equivalent_wavevectors": 2, "frequency_cm-1": 43, "speed_km_per_s": 6.2, "lifetime_ps": 38, "percent_of_heat": 2.6}, {"branch": 2, "at": "q = (2/7, 1/7, 1/9)", "equivalent_wavevectors": 24, "frequency_cm-1": 71, "speed_km_per_s": 3.3, "lifetime_ps": 15, "percent_of_heat": 2.1}], "heat_capacity_weighted_anharmonic_linewidth_percent_of_frequency": 1.7, "cubic_forces_at_classical_thermal_displacements_percent_of_harmonic": 17, "four_phonon_percent_of_heat_carrying_phonons_scattering": 5, "tunnelling_percent_of_conductivity": 3}, "structure": {"cell": {"a": 7.997, "c": 5.573}, "sites": [["Zr", "4d", "1/3", "2/3", 0], ["Zr", "6g", 0.2543, 0, 0.25], ["Si", "6g", 0.6112, 0, 0.25]], "relaxed_in": "r²SCAN", "starting_structure": "a measured one from the Crystallography Open Database"}, "ground_state": {"method": "r²SCAN", "program": "dft", "energy_above_hull_meV_per_atom": 22, "magnetic_order": "none"}, "notes_on_the_results": {"notes": ["Its phonons live so long that scattering by electrons, which is left out, may well dominate. So the conductivity may be several times too high, and fall too fast with temperature.", "The conductivity would be 6% higher without four-phonon scattering, and unchanged in the relaxation-time approximation.", "Our own correction for the longest sound waves, which phono3py's mesh samples poorly, gives 13% of the conductivity.", "A separate calculation of its harmonic spectrum, by frozen waves, found no imaginary mode at its own wavevectors."]}, "run_times": {"this_property": ["Drawing of randomly displaced supercells: 1 s on 4 vCPUs (Intel Xeon).", "r²SCAN single point, 58 runs: from 19 s (48 atoms, 18 k-points) to 3.5 min (80 atoms, 36 k-points) on 16 vCPUs, summing to 62 min.", "phono3py and FourPhonon, phonon Boltzmann transport with three-phonon scattering and randomly sampled four-phonon processes, after a fit of force constants to given forces (16 atoms, 441 three-phonon q-points): 1.8 min on 16 vCPUs (AMD EPYC).", "Together these used 17 vCPU-hours."]}}